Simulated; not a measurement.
{"subject": "a clean grain boundary", "material": "Zr (hcp)", "boundary": "(11-23)[1-100] symmetric tilt boundary", "method": "Plane-wave PAW DFT in our DFT code, at 0 K, without vibrations or spin–orbit coupling. The cell is a periodic bicrystal of 46 atoms, with two equivalent boundaries about 14 Å apart. r²SCAN relaxed its atoms (to 0.01 eV/Å, from a shaken start in place of the program's test for saddles) and its third vector, with the other two held at r²SCAN's bulk lattice. The boundary's energy is the bicrystal's excess over the perfect crystal, on the same k-points in the plane. The work of separation is the energy to part one boundary into two faces in the same repeat, so it has no plastic work and no larger reconstruction. The faces are as the cut leaves them, and may keep part of the boundary. r²SCAN relaxed the faces on a coarser mesh, and their energy is on the bicrystal's. The values in PBEsol and RPBE are single points on r²SCAN's structures, scaled evenly to each method's own bulk volume. The bicrystal's mesh has 78 k-points, a Gaussian smearing of 0.15 eV is extrapolated to none, and the smooth cutoff's middle is 450 eV in r²SCAN, 450 eV in PBEsol and 450 eV in RPBE. The search for lower electronic states was on for these energies.", "search": "Potentials only proposed the structures. 5,398 trials, many with annealing, varied the grains' slide and the boundary's number of atoms, in repeats of up to 2 coincidence cells. Most ran on the learned potential NEP89, and the learned potential PET-MAD ranked the best. The first two searches, which were independent, ended on the same energy. r²SCAN relaxed 7 candidates, and this is the lowest that ended soundly, or the simplest within 0.003 J/m² plus 0.7% of it. The cut is the weakest that the potential found among 27 flat and wavy ones, with the two weakest compared in r²SCAN.", "lab_check": "This sort missed its lab check, of clean boundaries in metals. The median of three of our higher-energy boundaries stood for a polycrystal. The energies were measured hot, and ours are at 0 K. Works of separation are unchecked.", "our_tests": "These are of samples from all our crystals. Of 62 boundaries searched again, about three times as long and from other seeds, 4 fell by 3 to 5% in energy and no other by over 1%. In 30, grains 1.7 times as thick changed the energy by 1.3% on average (at most 6.5%), and the excess volume by 0.03 Å (10% of its mean). Relaxing 13 again, with no symmetry and the program's own tolerances and test for saddles, left 12 within 0.5%, while one grain of the other transformed. On six, VASP's r²SCAN was within 3% of our DFT code's in the work of separation, and in the energy within 4%, or 0.003 J/m² for a twin of 0.02.", "doubts": ["In our r²SCAN single points the ω phase lies about 15 meV an atom below hcp, so an ω-like core would be favoured.", "Some of these results are doubtful; see the notes after them."], "geometry": {"relation": "The upper grain is the lower one turned by 180° about the boundary's normal.", "disorientation_deg": 86, "lower_grain's_directions": {"x": "[1-100]", "y": "[11-2-2]"}, "r²SCAN_lattice_constants_A": [3.245, 3.245, 5.154], "in_series": ["symmetric tilt about [1-100], at 94° (the tilt angle, which is 0° on (0001))", "twins by 180° about the boundary's normal"]}, "boundary_energy_J_m2": {"r²SCAN": 0.68, "PBEsol": 0.68, "RPBE": 0.671}, "work_of_separation_J_m2": {"r²SCAN": 3.14, "PBEsol": 3.21, "RPBE": 2.64}, "agreement": "The methods agree on the sign of the boundary's energy, and span 1% of r²SCAN's value. The methods agree on the sign of the work of separation, and span 18% of r²SCAN's value.", "r²SCAN_plain_faces": {"about": "r²SCAN relaxed the perfect crystal's slab, 14 Å thick or more and in its smallest repeat, at the flat cut on this plane that the potential found weakest. Where the grains' planes differ, it's the mean of their two slabs. The work to those faces is the work of that cleaving less the boundary's energy.", "work_of_cleaving_the_perfect_crystal_J_m2": 3.84, "work_of_separation_to_those_faces_J_m2": 3.15}, "r²SCAN_form": {"about": "A bond joins atoms within 3.9 Å. An atom is disturbed if its nearest shells, of twelve or more atoms, lie, as a root mean square, over a tenth of the shortest bond from their places in either grain. A hole's radius is the distance from its middle to the nearest nucleus. Counts are for one boundary.", "excess_volume_A3_per_A2": 0.14, "repeat_in_coincidence_cells": 1, "repeat's_area_A2": 39.8, "the_boundary's_plane_is": "no mirror or glide plane", "disturbed_atoms_per_nm2": 30.1, "net_bonds_missing_per_nm2": 2.5, "bonds_cut_in_separation_per_nm2": 52.7, "shortest_distances_A": {"bicrystal": {"Zr–Zr": 2.87}, "bulk": {"Zr–Zr": 3.19}}, "roomiest_hole's_radius_A": {"bicrystal": 2.27, "bulk": 2.27}}, "r²SCAN_sites": {"about": "The 11 most disturbed of the boundary's unlike sites, and then the bulk's.", "columns": ["element", "height_over_the_boundary_A", "in_each_repeat", "bonds", "shortest_bond_A", "mean_bond_A", "voronoi_volume_A3"], "rows": [["Zr", 0.0, 1, 11, 2.93, 3.2, 22.7], ["Zr", 0.0, 1, 13, 2.93, 3.38, 25.2], ["Zr", 1.32, 2, 10, 2.87, 3.08, 21.8], ["Zr", 1.69, 2, 13, 3.01, 3.35, 25.4], ["Zr", 1.53, 2, 12, 3.14, 3.33, 25.5], ["Zr", 2.88, 2, 12, 2.95, 3.23, 23.1], ["Zr", 3.29, 2, 12, 3.0, 3.25, 24.0], ["Zr", 4.02, 2, 12, 3.03, 3.21, 23.2], ["Zr", 4.92, 2, 12, 3.08, 3.24, 23.8], ["Zr", 4.5, 2, 12, 3.1, 3.24, 23.9], ["Zr", 5.77, 2, 12, 3.09, 3.21, 23.3], ["Zr", "bulk", null, 12, 3.19, 3.22, 23.5]]}, "r²SCAN_other_forms": [{"repeat_in_coincidence_cells": 2, "boundary_energy_J_m2": 0.773, "excess_volume_A3_per_A2": 0.05}, {"repeat_in_coincidence_cells": 2, "boundary_energy_J_m2": 0.773, "excess_volume_A3_per_A2": 0.05}], "r²SCAN_structure": {"about": "The relaxed bicrystal, in Cartesian Å. One boundary lies at z = 13.71, and the other at about 0.", "cell": [[5.621, 0.0, 0.0], [2.81, 7.089, 0.0], [0.0, 0.0, 27.42]], "atoms": ["Zr 4.22 3.58 0.00", "Zr 4.22 0.65 0.00", "Zr 6.45 5.06 1.32", "Zr 1.78 2.07 1.53", "Zr 3.68 6.15 1.69", "Zr 4.69 3.14 2.88", "Zr 3.93 0.21 3.29", "Zr 2.01 4.33 4.02", "Zr 1.06 1.29 4.50", "Zr 4.77 5.45 4.92", "Zr 3.85 2.44 5.77", "Zr 7.54 6.53 6.28", "Zr 6.58 3.54 6.85", "Zr 1.92 0.56 7.43", "Zr 3.85 4.65 7.94", "Zr 4.77 1.64 8.79", "Zr 6.68 5.80 9.21", "Zr 2.01 2.76 9.69", "Zr 3.93 6.87 10.42", "Zr 4.69 3.95 10.83", "Zr 3.68 0.94 12.02", "Zr 7.40 5.02 12.18", "Zr 0.83 2.03 12.39", "Zr 4.22 3.51 13.71", "Zr 4.22 6.44 13.71", "Zr 1.98 2.03 15.03", "Zr 6.66 5.02 15.24", "Zr 4.75 0.94 15.40", "Zr 3.74 3.95 16.59", "Zr 4.50 6.87 17.00", "Zr 6.42 2.76 17.73", "Zr 7.38 5.80 18.21", "Zr 3.66 1.64 18.63", "Zr 4.58 4.65 19.48", "Zr 0.89 0.56 19.99", "Zr 1.85 3.54 20.56", "Zr 6.52 6.53 21.14", "Zr 4.58 2.44 21.65", "Zr 3.66 5.45 22.50", "Zr 1.75 1.29 22.92", "Zr 6.42 4.33 23.40", "Zr 4.50 0.21 24.13", "Zr 3.74 3.14 24.54", "Zr 4.75 6.15 25.73", "Zr 1.03 2.07 25.89", "Zr 7.60 5.06 26.10"]}, "notes_on_the_results": {"doubts": ["A lower candidate was set aside, since its grains had distorted to their middles or its relaxation hadn't ended.", "The grains are distorted even in their middles (an atom's neighbours lie up to 0.14 Å from their places), so the two boundaries interact. ", "Its other forms may differ from it only in their grains' thickness.", "52% of the cell's atoms fit neither grain, so this is a wide layer, perhaps of another phase, whose energy needn't be a sharp boundary's and may depend on the cell.", "In r²SCAN the cleaved cell is spin-polarised."]}, "run_times": ["search for the boundary's low forms, on the learned potential NEP89 (in LAMMPS) and the learned potential PET-MAD, 2 runs: 759 to 796 s each on 16 vCPUs (AMD EPYC, Intel Xeon).", "r²SCAN relaxation of the bulk, in our DFT code (2 atoms): 30 s on 16 vCPUs (AMD EPYC).", "r²SCAN relaxation of one form of the boundary, with single points of it and of the perfect crystal, in our DFT code, 7 runs (44 to 92 atoms): 267 to 1,288 s each on 16 vCPUs (AMD EPYC, AMD EPYC 9755, Intel Xeon, Intel Xeon 6975P-C, Intel Xeon Platinum 8488C).", "r²SCAN single points of the bicrystal and the perfect crystal, in our DFT code, 3 runs (46 to 90 atoms): 475 to 2,991 s each on 16 vCPUs (AMD EPYC 9R45, Intel Xeon).", "search for the weakest cut, on the learned potential PET-MAD (46 atoms): 36 s on 16 vCPUs (AMD EPYC).", "r²SCAN relaxation and single point of the cleaved cell, in our DFT code, 3 runs (24 to 46 atoms): 1,958 to 5,755 s each on 16 vCPUs (Intel Xeon).", "PBEsol relaxation of the bulk, in our DFT code (2 atoms): 18 s on 16 vCPUs (AMD EPYC).", "PBEsol single points of the bicrystal and the perfect crystal, in our DFT code (46 atoms): 159 s on 16 vCPUs (AMD EPYC).", "PBEsol single point of the cleaved cell, in our DFT code (46 atoms): 357 s on 16 vCPUs (Intel Xeon 6975P-C).", "RPBE relaxation of the bulk, in our DFT code (2 atoms): 19 s on 16 vCPUs (AMD EPYC).", "RPBE single points of the bicrystal and the perfect crystal, in our DFT code (46 atoms): 528 s on 16 vCPUs (Intel Xeon).", "RPBE single point of the cleaved cell, in our DFT code (46 atoms): 447 s on 16 vCPUs (Intel Xeon).", "search for the perfect crystal's weakest flat cut, on the learned potential PET-MAD (24 atoms): 18 s on 8 vCPUs (AMD EPYC)."]}